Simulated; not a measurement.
{"formula": "Mo1.5Cr0.5B", "space_group": "I4/mcm", "property": "random alloy", "of": {"alloy": "(Mo1-xCrx)2B", "x": 0.25}, "method": {"name": "r²SCAN on a special quasirandom cell of 48 atoms, at 0 K and without the entropy of mixing", "program": "The DFT code, and icet 4.0 for the arrangement", "known_error": "We have no test on such alloys, and in our tests on eight alloys of two metals, the mixing energy missed the measured or fitted one by 17 meV per atom on average, and by 48 in Cu–Au."}, "notes": ["Neither end member was found to have moments, and the cell was calculated without spin.", "The formation energy is relative to antiferromagnetic bcc Cr, bcc Mo and α-rhombohedral B.", "r²SCAN puts the magnetic metals Cr, Fe and Co too low in energy beside many of their compounds, so one that has been made can seem unstable, most of all where that element is among its competing phases. In our tests, the formation energies of CoSb, Co₂P, Zr₂Co, HfCo₂, FeGe, FeSi and Cr₃Si lay about 0.1 to 0.2 eV per atom above measured ones, but those of Pt's alloys with Cr or Fe (CrPt₃, FePt, FePt₃ and Fe₃Pt) lay about as far below."], "caution": "Some of these results are doubtful; see the notes after them.", "values": {"mixing_energy_meV_per_atom": 40.5, "interaction_parameter_eV_per_shared_site": 0.324, "formation_energy_eV_per_atom": -0.258, "density_g_per_cm3": 8.71, "volume_Å3_per_atom": 11.48, "volume_above_vegards_law_percent": 1.1}, "structure": {"cell": {"a": 5.451, "c": 4.639}, "sites": [[{"Mo": 0.75, "Cr": 0.25}, "8h", 0.1697, 0.6697, 0], ["B", "4a", 0, 0, 0.25]], "relaxed_in": "r²SCAN", "starting_structure": "one between the relaxed Mo2B and Cr2B, both begun in the structure of Mo2B, which is a measured one from the Crystallography Open Database"}, "ground_state": {"method": "r²SCAN", "program": "dft", "energy_above_hull_meV_per_atom": 99}, "notes_on_the_results": {"notes": ["The cell didn't keep the structure that is given, since the atoms of one kind of site moved 0.13 Å together, so its values are those of a distorted form.", "By a learned potential, Mo2B would distort in this structure and gain 10 meV per atom. Its energy and volume leave that out, while the alloy's cell was free to distort, so the mixing energy may be too low, and the departure from Vegard's law may be the distortion's.", "By a learned potential, Cr2B would distort in this structure and gain 5 meV per atom. Its energy and volume leave that out, while the alloy's cell was free to distort, so the mixing energy may be too low, and the departure from Vegard's law may be the distortion's.", "Among measured and predicted phases the hull is of Mo2CrB2 (P4/mbm) and Mo, and lies 58 meV per atom below the end members in this structure, from which the mixing energy is taken.", "The mixing energy takes the end members on the cell's own k-points, and would be 40.7 meV per atom with them on their usual meshes. In our tests on small cells of metals, the k-points left errors of up to 4 meV per atom in the mixing energy.", "The structure is the supercell's average, in Mo2B's symmetry, and the atoms lie up to 0.25 Å from its sites. A learned potential took the relaxation's first steps, and DFT finished it."]}, "run_times": {"this_property": ["r²SCAN single point, 11 runs: from 4 s (6 atoms, 8×8×8 k-mesh, light settings) to 12 s (12 atoms, 256 k-points, spin-polarised, light settings) on 4 vCPUs (AMD EPYC), summing to 82 s.", "r²SCAN relaxation (6 atoms, 8×8×8 k-mesh, 5 steps): 7 s on 4 vCPUs (AMD EPYC).", "r²SCAN relaxation (6 atoms, 11×11×11 k-mesh, 4 steps): 6 s on 16 vCPUs (AMD EPYC).", "r²SCAN single point with band energies (6 atoms, 9×9×9 k-mesh, bands at 248 k-points): 8 s on 4 vCPUs (AMD EPYC).", "The learned potential PET-OMat, first guess at the structure, which DFT may not use (6 atoms): 9 s on 4 vCPUs (AMD EPYC).", "r²SCAN single point, 21 runs: from 4 s (6 atoms, 720 k-points, light settings) to 18 s (6 atoms, 8×8×8 k-mesh, spin-polarised, light settings) on 4 vCPUs, summing to 4.0 min.", "r²SCAN single point (48 atoms, 6×6×6 k-mesh): 2.8 min on 16 vCPUs (Intel Xeon).", "r²SCAN relaxation, 2 runs (6 atoms, 9×9×9 k-mesh): 8 s (4 steps) and 12 s (8 steps) on 4 vCPUs.", "r²SCAN relaxation, 5 runs: from 13 s (12 atoms, 300 k-points, spin-polarised, 9 steps) to 3.1 min (48 atoms, 96 k-points, 6 steps) on 16 vCPUs (Intel Xeon), summing to 4.7 min.", "r²SCAN single point with band energies (6 atoms, 768 k-points, bands at 349 k-points): 17 s on 4 vCPUs (Intel Xeon).", "The learned potential PET-MAD, relaxations of the shaken end members, with the choice of their supercell (48 atoms): 46 s on 4 vCPUs (AMD EPYC).", "icet and the learned potential PET-MAD, search for a special quasirandom structure, and its relaxation to start DFT from (48 atoms): 27 s on 4 vCPUs (Intel Xeon).", "Together these used 2.5 vCPU-hours.", "Its runs, timed or not, include those on its pure end members."]}}